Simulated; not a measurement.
{"formula": "Ni2MnIn", "space_group": "Fm-3m", "property": "relaxed structure and ground state", "method": {"name": "r²SCAN", "program": "ABINIT 10.8.3", "in_general": "The crystal is relaxed with density functional theory in ABINIT, a plane-wave PAW code, using r²SCAN, a meta-GGA functional, with spin. DFT starts from a learned potential's guess (PET-MAD or PET-OMat) where that lies near the starting structure, and from the starting structure too where the guess goes far. A few collinear magnetic orders are tried wherever a moment survives, and the relaxation keeps the starting symmetry unless such an order lowers it. All this is at 0 K, for perfectly ordered crystals, without zero-point energy, spin–orbit coupling, a Hubbard U or long-range dispersion forces. ABINIT's PAW files are the JTH set, which was made with PBE.", "caveats": ["In our tests r²SCAN made most magnetic metals' net moments too large, a few by over half. A weak moment can be several times too large, and even a large one may not be real."]}, "notes": ["In our tests r²SCAN made most magnetic metals' net moments too large, a few by over half. A weak moment can be several times too large, and even a large one may not be real."], "structure": {"cell": {"a": 6.037}, "sites": [["Ni", "8c", 0.25, 0.25, 0.25], ["Mn", "4a", 0, 0, 0], ["In", "4b", 0.5, 0.5, 0.5]], "relaxed_in": "r²SCAN", "starting_structure": "a measured one from the Crystallography Open Database", "before_relaxation": {"space_group": "Fm-3m", "cell": {"a": 6.075}, "sites": [["Ni", "8c", 0.25, 0.25, 0.25], ["Mn", "4a", 0, 0, 0], ["In", "4b", 0.5, 0.5, 0.5]]}}, "values": {"volume_Å3_per_atom": 13.75, "density_g_per_cm3": 8.67, "formation_energy_eV_per_atom": -0.21, "band_gap_eV": 0.0, "magnetic_order": "ferromagnetic", "net_spin_moment_μB_per_formula_unit": 4.92, "largest_atomic_spin_moment_μB": 3.87}, "measured": ["Measured at an unlisted temperature: a = 6.075 Å (Buschow et al., Journal of Magnetism and Magnetic Materials 38, 1, 1983; COD 1537968). The relaxed volume is 1.9% smaller."], "notes_on_the_results": {"notes": ["Relaxed Ni₂MnIn: space group Fm-3m, 4 atoms in the primitive cell, 13.75 Å³ per atom, 8.67 g/cm³", "Neighbours: Ni has 4 In at 2.61 Å, 4 Mn at 2.61 Å and 6 Ni at 3.02 Å. Mn has 8 Ni at 2.61 Å and 6 In at 3.02 Å. In has 8 Ni at 2.61 Å and 6 Mn at 3.02 Å.", "Formation energy: −0.210 eV per atom, from ferromagnetic fcc Ni (space group Fm-3m), antiferromagnetic δ-Mn (space group Im-3m, lower in r²SCAN than its usual form) and fcc In (space group Fm-3m).", "Magnetism: ferromagnetic, with a net moment of 4.92 μB per formula unit (μ₀M = 1.043 T). The moments within atomic spheres, whose radii are about 0.4 of each atom's shortest bond and so grow with it, are Ni 0.55, Mn 3.87 μB.", "This is the lowest state found from six collinear starts. On the structure relaxed from parallel spins, rougher runs with fewer k-points give the states these energies in meV per Ni or Mn atom, by the share of Mn–Mn pairs that are opposed: parallel, 0; 1/4 at 4.26 Å and half at 6.03 Å, +20; half at 4.26 Å and all at 6.03 Å, +32; 2/3 at 4.26 Å and 1/3 at 6.03 Å, +37. With each relaxed and with the full k-points, the best other state of short period lies 32 meV per Ni or Mn atom higher. An order that turns over less often, as with two layers up and two down, or unevenly, as with one spin in four, lies closer to parallel spins, at +20 meV per Ni or Mn atom in the rougher runs, but isn't counted as the best other state. The list leaves out further states, from +44 up.", "Band gap (r²SCAN): none, so it is a metal. The density of states at the Fermi level, averaged over about 0.1 eV, is 0.84 per eV per atom. Its spin polarisation is 59%, in favour of the minority spin."]}, "run_times": {"this_calculation": ["ABINIT, r²SCAN single point, 9 runs (spin-polarised): from 72 s (4 atoms, 5×5×5 k-mesh, light settings) to 2.3 h (16 atoms, 128 k-points, light settings) on 16 vCPUs, summing to 4.0 h.", "The learned potential PET-OMat, finite-difference Hessian to precondition DFT's relaxation, 3 runs: from 7 s to 9 s (both of those: 4 atoms) on 4 vCPUs, summing to 23 s.", "ABINIT, r²SCAN relaxation, 3 runs (spin-polarised, 2 steps): from 6.2 min (4 atoms, 7×7×7 k-mesh) to 2.1 h (8 atoms, 196 k-points) on 16 vCPUs, summing to 2.6 h.", "ABINIT, r²SCAN single point with band energies, 3 runs (4 atoms, 2,000 k-points, bands at 72 k-points, spin-polarised): 9.5 to 12 min each on 16 vCPUs (Intel Xeon), summing to 34 min.", "Together these used 114 vCPU-hours."]}}